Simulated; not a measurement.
{"formula": "FeNi2Zn", "space_group": "Cmmm", "property": "electric field gradients and quadrupole couplings", "method": {"name": "r²SCAN", "program": "our DFT code", "known_error": "In our tests on 74 crystals, none a known magnet or with a U, 83 quadrupole couplings lay typically 10% from the measured ones, but small ones can be far off, and in four salts with nearly degenerate d orbitals Fe's Mössbauer splittings were mostly 1.6 to 3 times too large."}, "notes": ["The gradients are for atoms at rest. Vzz is the tensor's principal value of largest size. A coupling is the size of eQVzz/h, for the isotope's tabulated quadrupole moment Q (Stone, IAEA, INDC(NDS)-0833, 2021).", "The gradient at Ni is less sure than the known error says. In our repeats of gradients over 0.3 × 10²¹ V/m² that passed our other checks, our DFT code's and VASP's sizes differed by over a quarter at 17 of 48 sites of Ni and 12 of 44 of Ir, against 4% of all others.", "The gradients are those of the magnetic state, whose order, uneven filling of the orbitals or slight distortion can give a site a gradient or an asymmetry that the structure's symmetry forbids. Where it makes a site's atoms differ, the largest is given. An NQR line leaves out the hyperfine field of that order, which would split it.", "The remaining notes are on the crystal's structure and ground state.", "r²SCAN puts the magnetic metals Cr, Fe and Co too low in energy beside many of their compounds, so one that has been made can seem unstable, most of all where that element is among its competing phases.", "r²SCAN can give a metal moments that are too large, or that the real one lacks, and can choose the wrong order."], "caution": "Some of these results are doubtful; see the notes after them.", "values": {"sites": {"Fe": {"Vzz_1e21_V_per_m2": 0.3, "asymmetry": 0.01}, "Ni": {"Vzz_1e21_V_per_m2": -3.28, "asymmetry": 0.59, "isotope": "61Ni", "quadrupole_coupling_size_MHz": 12.9, "highest_NQR_line_MHz": 6.79}, "Zn": {"Vzz_1e21_V_per_m2": 1.98, "asymmetry": 0.07, "Vzz_axis": "along c (towards a neighbouring Zn)", "isotope": "67Zn", "quadrupole_coupling_size_MHz": 5.86, "highest_NQR_line_MHz": 1.75}}}, "structure": {"cell": {"a": 5.33, "b": 6.488, "c": 2.667}, "sites": [["Fe", "2a", 0, 0, 0], ["Ni", "4f", 0.25, 0.25, 0.5], ["Zn", "2b", 0.5, 0, 0]], "relaxed_in": "r²SCAN", "starting_structure": "a calculated one from the Alexandria database"}, "ground_state": {"method": "r²SCAN", "program": "our DFT code", "energy_above_hull_meV_per_atom": 53, "magnetic_order": "ferromagnetic"}, "notes_on_the_results": {"notes": ["At Fe and Ni, a coarser mesh of k-points may change the gradient by up to a quarter, or by 0.04 × 10²¹ V/m² where it is small.", "The remaining notes are on the crystal's structure and ground state.", "Another structure of this formula, one from Alexandria in space group P4/mmm, lies 26 meV per atom below the crystal."]}, "run_times": {"this_property": ["Our DFT code, r²SCAN single point with electric field gradients, 2 runs (4 atoms, spin-polarised): 43 s (8,670 k-points) and 4.1 min (22,050 k-points) on 16 vCPUs."]}}